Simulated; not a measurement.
{"formula": "CaSn4Te5", "space_group": "I4/mmm", "property": "surface energy and band edges", "of": {"face": "(1 1 2)", "termination": "half a plane of CaTe, with SnTe at 0.62 Å beneath it as cut"}, "method": {"name": "r²SCAN+rVV10 on a slab, with HSE06 for the band edges that are marked so", "program": "dft", "known_error": "In our tests on ten faces, ionisation energies were on average 0.4 eV off in HSE06 and 0.8 in r²SCAN, and up to 1.1 and 1.7 too low (MgO), and seven faces' affinities 0.3 and 0.4 eV off on average, and up to 0.9 and 1.2; the surface energy is untested."}, "notes": ["The cut leaves half of one plane on each side, and a face that ends in a whole plane can have very different values.", "The cut breaks 8.8 Sn–Te (3.17 to 3.19 Å) and 2.9 Ca–Te (3.17 to 3.19 Å) bonds per nm², for the two new faces together.", "The slab is bare and stoichiometric. A learned potential (PET-OMat) chose its cut and starting positions, from which r²SCAN+rVV10 relaxed it, with its middle held. A reconstruction may have been missed.", "The remaining notes are on the crystal's structure and ground state.", "The ground state's two gaps alone don't show whether spin–orbit coupling has inverted the bands.", "With spin–orbit coupling a gap in r²SCAN+rVV10 is usually too narrow, unless the bands are inverted, so it needn't be nearer the real one than the gap without."], "caution": "Some of these results are doubtful; see the notes after them.", "values": {"surface_energy_J_per_m2": 0.41, "ionisation_energy_eV": 3.91, "electron_affinity_eV": 3.54, "ionisation_energy_hse06_eV": 3.98, "electron_affinity_hse06_eV": 3.45, "gap_at_face_eV": 0.37, "tensile_surface_stress_averaged_over_directions_N_per_m": -0.1, "outer_atoms_move_out_from_slab_middle_A": {"Ca": -0.2, "Te": 0.06}}, "structure": {"cell": {"a": 4.479, "c": 31.822}, "sites": [["Ca", "2a", 0, 0, 0], ["Sn", "4e", 0, 0, 0.2007], ["Sn", "4e", 0, 0, 0.3997], ["Te", "2b", 0, 0, 0.5], ["Te", "4e", 0, 0, 0.1003], ["Te", "4e", 0, 0, 0.3]], "relaxed_in": "r²SCAN+rVV10", "starting_structure": "a calculated one, made by putting other elements into a structure from the Materials Project or the Crystallography Open Database and relaxing it with the learned potential PET-OMat", "slab": {"atoms": 120, "thickness_A": 18.6, "surface_cell": {"a": 6.33, "b": 32.45, "gamma": 90.0}}}, "ground_state": {"method": "r²SCAN+rVV10", "program": "dft", "energy_above_hull_meV_per_atom": 10, "magnetic_order": "none"}, "notes_on_the_results": {"notes": ["The final run, on a finer mesh than the relaxation's, leaves forces of up to 0.09 eV/Å, so the moves are rough.", "The values leave out spin–orbit coupling, which takes the crystal's gap from 0.37 to 0.17 eV, and can move both band edges. If it inverts the bands, the real face may have states that cross the gap.", "Another cut of this face, which the learned potential puts about as low or lower, wasn't calculated to the end or failed a check.", "The remaining notes are on the crystal's structure and ground state.", "In r²SCAN+rVV10, a gap as narrow as this crystal's is often half the real one, or less."]}, "run_times": {"this_property": ["The learned potential PET-OMat, first guess at the structure, which DFT may not use (10 atoms): 10 s on 4 vCPUs (AMD EPYC).", "The learned potential PET-OMat, screening and relaxations of candidate slabs, 3 runs (at most 128 atoms): from 44 s (1 face) to 4.9 min (14 faces) on 16 vCPUs (AMD EPYC), summing to 7.2 min.", "r²SCAN+rVV10 relaxation in a fixed cell, 2 runs (cell with vacuum, 4 steps): 32 s (10 atoms, 25 k-points) and 1.7 min (40 atoms, 8 k-points) on 4 vCPUs.", "r²SCAN+rVV10 relaxation in a fixed cell, 5 runs (cell with vacuum): from 8 s (20 atoms, 25 k-points, 3 steps) to 2.8 min (120 atoms, 4 k-points, 6 steps) on 16 vCPUs, summing to 7.6 min.", "r²SCAN+rVV10 single point, 7 runs: from 11 s (10 atoms, 49 k-points, cell with vacuum) to 80 s (40 atoms, 10 k-points, cell with vacuum) on 4 vCPUs, summing to 4.8 min.", "r²SCAN+rVV10 single point, 4 runs (cell with vacuum): from 11 s (40 atoms, 3 k-points) to 2.0 min (120 atoms, 5 k-points) on 16 vCPUs, summing to 3.2 min.", "r²SCAN+rVV10 single point, 3 runs (cell with vacuum): from 4 s (40 atoms, 10 k-points) to 5 s (80 atoms, 5 k-points) on one H100 GPU, summing to 13 s.", "r²SCAN+rVV10 single point with band energies, 3 runs (cell with vacuum): from 12 s (20 atoms, 49 k-points, bands at 23 k-points) to 3.9 min (120 atoms, 5 k-points, bands at 10 k-points) on 16 vCPUs (AMD EPYC), summing to 5.5 min.", "r²SCAN+rVV10 single point with band energies, 2 runs (10 atoms, bands at 1 k-point): 7 s (81 k-points) and 12 s (49 k-points) on 4 vCPUs.", "HSE06 single point with band energies (10 atoms, 49 k-points, bands at 5 k-points): 14 s on 16 vCPUs (AMD EPYC).", "HSE06 single point, 3 runs (cell with vacuum): from 10 s (10 atoms, 16 k-points) to 6.0 min (80 atoms, 3 k-points) on 16 vCPUs (AMD EPYC), summing to 7.5 min.", "Together these used 8.8 vCPU-hours and 13 s of an H100.", "These runs were for 4 cuts of its faces together."]}}